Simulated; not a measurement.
{"formula": "Ca4P6N12S", "space_group": "I-43m", "property": "Pockels effect", "method": {"name": "r²SCAN perturbation theory for χ⁽²⁾, the Raman tensors, the Born charges and the vibrations at Γ, in a clamped cell at 0 K and at low optical frequency", "program": "The DFT code, with our own scripts for combining those by Veithen, Gonze and Ghosez's formula", "known_error": "In our tests on ten bulk crystals with gaps over 1.5 eV in r²SCAN, a main entry was typically 16% from the measured one and 0.6 to 1.3 times it, but three or four times off against films of AlN and GaN, and other entries were rougher."}, "notes": ["r is in Voigt's notation, with x, y and z along a, b and c. Symmetry gives the entries that aren't listed, and all change sign in the inverted crystal.", "Each largest value is over all polarisations of the light and directions of the field. The field's sense, which isn't given, is the one that makes r positive, and its parts' signs follow that.", "A field E changes the refractive index n by −n³rE/2.", "A direction in square brackets is a lattice vector's.", "The remaining notes are on the crystal's structure and ground state.", "The gap in r²SCAN is typically 20 to 30% too narrow, by our tests."], "structure": {"cell": {"a": 8.662}, "sites": [["Ca", "8c", 0.1802, 0.1802, 0.1802], ["P", "12d", 0.25, 0.5, 0], ["N", "24g", 0.1503, 0.1503, 0.4497], ["S", "2a", 0, 0, 0]], "relaxed_in": "r²SCAN", "starting_structure": "a guess, made by putting other elements into another crystal's structure, and relaxing or resizing it with learned potentials"}, "values": {"largest_r_pm_per_V": 0.99, "largest_n3r_pm_per_V": 7.29, "largest_n3r_over_the_permittivity_along_the_field_pm_per_V": 0.67, "of_the_largest_r": {"light_polarised": "along [111]", "field": "along [111]", "electrons_part_pm_per_V": -0.46, "ions_part_pm_per_V": 1.46, "clamped_permittivity_along_the_field": 10.9, "vibrations_that_give_most": [{"frequency_cm-1": 102, "part_pm_per_V": 1.41, "kinetic_energy": "63% on N and 28% on Ca"}, {"frequency_cm-1": 277, "part_pm_per_V": 0.26, "kinetic_energy": "49% on S and 44% on Ca"}]}, "r_pm_per_V": {"r41": 0.86}, "electrons_parts_pm_per_V": {"r41": -0.4}, "ions_parts_pm_per_V": {"r41": 1.26}, "refractive_index": 1.943}, "ground_state": {"method": "r²SCAN", "program": "dft", "energy_above_hull_meV_per_atom": 1, "magnetic_order": "none"}, "notes_on_the_results": {"notes": ["The electrons' response keeps r²SCAN's own gap, which is about 4.7 eV on its k-mesh, though a mesh can miss the band edges. The cell is clamped, as above its acoustic resonances, so the part that a piezoelectric strain adds is left out.", "An assumed error of 0.06 eV/Å² in the force constants could change the largest r by about 0.12 pm/V.", "The product n³r is largest for about the same light and field as r.", "The ratio of n³r to the clamped permittivity along the field is largest for about the same light and field as r."]}, "run_times": {"this_property": ["r²SCAN DFPT Raman tensors and χ⁽²⁾ with their ground state (23 atoms, 2×2×2 k-mesh, 3×3×3 k-mesh for the density and further k-points of its own for the field's response): 75 s on 16 vCPUs (Intel Xeon).", "r²SCAN DFPT Γ-point phonons, permittivity and Born charges with their ground state (23 atoms, 3×3×3 k-mesh, further k-points of its own for the field's response): 29 s on 16 vCPUs (AMD EPYC).", "Together these used 28 vCPU-minutes."]}}